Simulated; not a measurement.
{"formula": "Na2Pd3Sn2", "space_group": "R-3m", "property": "band gap", "method": {"name": "HSE06, without phonons or spin–orbit coupling", "program": "dft", "known_error": "In our tests HSE06 closed several narrow gaps, of up to 0.3 eV, and an optical one of 0.75 eV. A zero can also be false where the real crystal has a lower symmetry."}, "structure": {"cell": {"a": 4.585, "c": 22.982}, "sites": [["Na", "6c", 0, 0, 0.1343], ["Pd", "3a", 0, 0, 0], ["Pd", "6c", 0, 0, 0.2774], ["Sn", "6c", 0, 0, 0.395]], "relaxed_in": "r²SCAN", "starting_structure": "a calculated one from the Alexandria database"}, "values": {"band_gap_eV": 0.0, "band_gap_with_spin_orbit_eV": null}, "ground_state": {"method": "r²SCAN", "program": "dft", "energy_above_hull_meV_per_atom": 2, "band_gap_eV": 0.0, "band_gap_with_spin_orbit_eV": 0.0, "magnetic_order": "none"}, "notes_on_the_results": {"notes": ["HSE06 with spin–orbit coupling wasn't run, since so plain a metal would have no gap with it either.", "The remaining notes are on the crystal's structure and ground state.", "The crystal's relaxation began in space group C2/m with 7 atoms in the primitive cell, and ended within 0.03 Å of the higher symmetry of space group R-3m."]}, "run_times": {"this_property": ["HSE06 single point with band energies (7 atoms, 108 k-points, bands at 12 k-points): 41 s on 16 vCPUs (Intel Xeon)."]}}